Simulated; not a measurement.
{"formula": "CaMnTeO6", "space_group": "P312", "property": "piezoelectric response", "method": {"name": "r²SCAN+U (U = 1.7 eV on Mn), from the Berry phases and stresses of strained cells, the Born charges and the vibrations at Γ, at 0 K, with those charges from Berry phases, and with the electronic permittivity in HSE06, in its magnetic order and averaged over that order's domains", "program": "dft", "known_error": "In our tests of r²SCAN on three crystals like wurtzite, d₃₃ was 2 to 20% from the measured one, and a soft crystal's coefficients, or those whose electrons' and atoms' parts largely cancel, can be much further off; none of those tests was on a magnet."}, "notes": ["Perturbation theory here doesn't take r²SCAN with spin, so the electronic permittivity, on which k² and g rest in part, is HSE06's. In our tests HSE06's electronic permittivity was 5% below the measured one in MnO, and 7 to 25% below PBEsol+U's in four oxides.", "The coefficients are the independent ones of one structural domain, in Voigt's notation, with x along a and y in the plane of a and b. e is for a held strain, and d for a free crystal. Both change sign in the inverted crystal.", "The values leave out spin–orbit coupling.", "The remaining notes are on the crystal's structure and ground state.", "In our tests on oxides, the gap in r²SCAN with a U missed measured ones by 0.5 eV on average, and was about as often too wide as too narrow.", "r²SCAN+U can choose the wrong magnetic order, or give one to a crystal that really has none."], "values": {"largest_longitudinal_e_C_per_m2": 0.26, "largest_longitudinal_d_pC_per_N": 1.8, "largest_shear_d_pC_per_N": 3.6, "size_of_hydrostatic_d_pC_per_N": 0.0, "largest_longitudinal_g_mV_m_per_N": 16.3, "largest_thickness_coupling_k2_percent": 0.2, "largest_shear_thickness_coupling_k2_percent": 0.8, "largest_clamped_film_e31f_C_per_m2": 0.37, "largest_harvesting_figure_GPa": 1.3, "e_C_per_m2": {"e14": 0.0, "e22": -0.26}, "d_pC_per_N": {"d14": -1.1, "d22": -1.8}, "elastic_constants_GPa": {"C11": 271, "C12": 112, "C13": 61.7, "C33": 130, "C44": 49.5, "C15": -14.6}}, "structure": {"cell": {"a": 5.051, "c": 5.057}, "sites": [["Ca", "1a", 0, 0, 0], ["Mn", "1d", "1/3", "2/3", 0.5], ["Te", "1f", "2/3", "1/3", 0.5], ["O", "6l", 0.0031, 0.3732, 0.7099]], "relaxed_in": "r²SCAN+U (U = 1.7 eV on Mn)", "starting_structure": "a calculated one, made by putting other elements into a structure from the Materials Project or the Crystallography Open Database and relaxing it with the learned potential PET-OMat"}, "ground_state": {"method": "r²SCAN+U", "program": "dft", "energy_above_hull_meV_per_atom": 0, "magnetic_order": "antiferromagnetic"}, "notes_on_the_results": {"notes": ["The longitudinal e is largest in size along the lattice's [1 −1 0], at −0.26 C/m². Of that, +0.09 comes from the electrons with the atoms held, and −0.35 from the atoms' shifts, to which the vibration at 486 cm⁻¹ (78% O and 21% Mn, by kinetic energy) gives −0.32.", "A plate's most nearly longitudinal thickness vibration has a coupling k² of up to 0.2%, with the plate's normal along the lattice's [1 −1 0]. Along it, the static permittivity with the cell held is 12.0, and the stiffness against stretching is 271 GPa. A shear thickness vibration's k² is up to 0.8%, with the normal along (x, y, z) = (−0.99, 0.00, 0.17). Its motion is along (x, y, z) = (0.00, 1.00, 0.00), with an e of 0.26 C/m² in size and a stiffness at zero field of 73.8 GPa. The static permittivity along that normal is 11.9.", "In a film that its substrate holds in the plane, the transverse coefficient e₃₁,f, which is the charge on its faces for a stretch in the plane, is up to 0.37 C/m² in size, with the film's normal along the lattice's [1 −1 0]. With that normal, e₃₁,f is +0.37 C/m² for a stretch along (x, y, z) = (0.50, 0.86, −0.06), against +0.06 for one across that. Of the +0.37, −0.14 comes from the electrons with the atoms held, and +0.51 from the atoms' shifts, which follow the vibration at 486 cm⁻¹ (78% O and 21% Mn, by kinetic energy). The harvesting figure e₃₁,f²/ε is up to 1.3 GPa, with the normal along the lattice's [1 −1 0], where the film's relative permittivity is 12.0.", "In size, the largest longitudinal d is 1.8 pC/N, along the lattice's [1 −1 0]. The largest voltage coefficient g of a plate with electrodes on its faces, which is d over the free crystal's permittivity, both along its normal, is 16.3 mV m/N, along the lattice's [1 −1 0]. The largest shear coefficient of any cut is 3.6 pC/N in size, with the field along (x, y, z) = (−0.99, 0.00, 0.15), and the shear in a plane that contains the field. The crystal isn't polar, so an equal pressure on all sides gives no polarisation.", "For comparison, the crystal was relaxed again and calculated wholly in PBEsol, with a U of 3.9 eV on Mn. Its volume there is 0.1% smaller. Its gap on the k-mesh is then 2.45 eV. That gives a largest longitudinal e of 0.24 C/m² and d of 1.8 pC/N. That relaxation, and any run in PBEsol with phonons or Berry phases, count in this record's times, but not in its values."]}, "run_times": {"this_property": ["r²SCAN+U finite-difference Γ-point phonons with their ground state (36 atoms, 30 k-points, spin-polarised): 17 min on 16 vCPUs (AMD EPYC).", "r²SCAN+U single point with Berry-phase polarisation, 66 runs (36 atoms, 48 k-points, spin-polarised): 22 to 66 s each on 16 vCPUs (AMD EPYC), summing to 49 min.", "HSE06 single point (36 atoms, 9 k-points, spin-polarised): 49 s on 16 vCPUs (AMD EPYC).", "HSE06 DFPT permittivity and Born charges with their ground state (36 atoms, 9 k-points, further k-points of its own for the field's response, spin-polarised): 5.8 min on 32 vCPUs (AMD EPYC).", "PBEsol+U single point, 2 runs (36 atoms, spin-polarised): 20 s (30 k-points) and 34 s (96 k-points) on 16 vCPUs (AMD EPYC).", "PBEsol+U relaxation (36 atoms, 30 k-points, spin-polarised, 6 steps): 31 s on 16 vCPUs (AMD EPYC).", "PBEsol+U single point with band energies, 2 runs (36 atoms, 96 k-points, spin-polarised): 1.7 min (bands at 56 k-points) and 2.4 min (bands at 42 k-points) on 16 vCPUs (AMD EPYC).", "PBEsol+U DFPT Γ-point phonons, permittivity and Born charges with their ground state (36 atoms, 36 k-points, further k-points of its own for the field's response, spin-polarised): 4.6 min on 16 vCPUs (AMD EPYC).", "PBEsol+U single point with Berry-phase polarisation, 9 runs (36 atoms, 4×4×4 k-mesh, spin-polarised): 14 to 34 s each on 16 vCPUs (AMD EPYC), summing to 3.8 min.", "Together these used 25 vCPU-hours."]}}